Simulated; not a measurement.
{"formula": "Mn4(C2O4)(PO4)2·2H2O", "space_group": "P2_1/c", "property": "band gap and magnetic moments under pressure", "method": {"name": "r²SCAN+U+rVV10 (U = 1.7 eV on Mn), from cells of slightly less and more volume with the shape and atoms relaxed, at 0 K", "program": "dft", "known_error": "In our tests of r²SCAN on nine mostly stiff crystals without moments, the gap's dE/d ln V was on average 1.0 eV from the measured one and its dE/dP 7 meV per GPa, though a soft crystal's error per GPa can be many times that, and those tests say nothing of a magnet's slopes."}, "notes": ["The remaining notes are on the crystal's structure and ground state.", "In our tests on oxides of divalent Mn or Ni, the gap in r²SCAN with a U was mostly too narrow, by up to 1.8 eV.", "r²SCAN+U+rVV10 can choose the wrong magnetic order, or give one to a crystal that really has none."], "values": {"gap_slope_with_pressure_meV_per_GPa": -77.4, "gap_slope_with_log_volume_eV": 5.2, "least_direct_gap_slope_with_log_volume_eV": 5.24, "log_moment_slope_with_log_volume": 0.06, "hydrostatic_bulk_modulus_GPa": 67.2}, "structure": {"cell": {"a": 10.167, "b": 6.496, "c": 10.046, "beta": 116.4}, "sites": [["Mn", "4e", 0.115, 0.1471, 0.4728], ["Mn", "4e", 0.2353, 0.5212, 0.7317], ["H", "4e", 0.2595, 0.0272, 0.7708], ["H", "4e", 0.3756, 0.1182, 0.7234], ["C", "4e", 0.4587, 0.046, 0.5418], ["P", "4e", 0.1042, 0.6513, 0.3947], ["O", "4e", 0.0434, 0.097, 0.2385], ["O", "4e", 0.0799, 0.6736, 0.9863], ["O", "4e", 0.1598, 0.0349, 0.0025], ["O", "4e", 0.2163, 0.7038, 0.3373], ["O", "4e", 0.2776, 0.1424, 0.7168], ["O", "4e", 0.3278, 0.0949, 0.4629], ["O", "4e", 0.4725, 0.5648, 0.8195]], "relaxed_in": "r²SCAN+U+rVV10 (U = 1.7 eV on Mn)", "starting_structure": "a measured one from the Crystallography Open Database"}, "ground_state": {"method": "r²SCAN+U+rVV10", "program": "dft", "energy_above_hull_meV_per_atom": 39, "band_gap_eV": 2.5, "magnetic_order": "antiferromagnetic"}, "notes_on_the_results": {"notes": ["With 2% less and more volume (steps of 0.02 in ln V), and the shape and atoms relaxed, in the same magnetic order, the pressure changes by +1.40 and −1.29 GPa, which is a bulk modulus of 67.2 GPa. Each 1% of volume changes a by 0.45%, b by 0.32% and c by 0.27%, and the angles too.", "The r²SCAN+U+rVV10 gap changes by −100 meV when squeezed and by +108 meV when stretched, so dE/d ln V is 5.20 eV and dE/dP is −77.4 meV per GPa.", "The least direct gap changes by −100 meV when squeezed and by +110 meV when stretched, so its dE/d ln V is 5.24 eV and its dE/dP is −77.9 meV per GPa.", "The integral of the spin density's size, which is 0.75 μB per atom, changes by −0.12% when squeezed and by +0.11% when stretched, so d ln m/d ln V is 0.06.", "The remaining notes are on the crystal's structure and ground state.", "The crystal's relaxation began in space group P-1 with 52 atoms in the primitive cell, and ended within 0.03 Å of the higher symmetry of space group P2_1/c."]}, "run_times": {"this_property": ["r²SCAN+U+rVV10 relaxation in a fixed cell, 11 runs (52 atoms, 72 k-points, spin-polarised): from 3.3 min (2 steps) to 13 min (7 steps) on 16 vCPUs (Intel Xeon), summing to 89 min.", "r²SCAN+U+rVV10 single point with band energies, 3 runs (52 atoms, 72 k-points, bands at 57 k-points, spin-polarised): 3.4 to 5.1 min each on 16 vCPUs (Intel Xeon), summing to 13 min.", "Together these used 27 vCPU-hours."]}}